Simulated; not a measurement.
{"material": "amorphous Al₀.₉Hf₀.₁O₁.₅₅ on InGaAs₂", "family": "amorphous insulators on silicon, germanium and other cubic channels", "design": {"channel": "InGaAs2", "host": "Al", "guest": "Hf", "share": 0.1, "nitrogen": 0}, "what": "one cell of amorphous Al₀.₉Hf₀.₁O₁.₅₅", "formula": "Al42Hf5O73", "method": "Quenched from the melt with the learned potential PET-MAD, which also gave the vibrations, and relaxed with its cell in r²SCAN (our DFT code). The gap with vibrations is from one snapshot, so its difference from the gap at rest is noisy. A gap is at Γ. It passes over one filled level for every 20 anions, and up to as many empty ones that are spread over fewer than ten atoms. Our DFT code is version 0.2.0, and VASP is version 6.6.1, in our patched build r10. PET-MAD gives forces in two ways, as the gradient of its energy and by a quicker direct prediction, which needn't agree with it. This cell was quenched with the gradient, and the glasses in the method's own check against measurements with the direct forces. The optical permittivity is from r²SCAN in VASP.", "check_against_measurements": {"summary": "This method failed its check, against internal photoemission from one group on 12 channels and photoemission from seven groups on silicon. Between channels, a change in the insulator's conduction edge over the channel's valence edge was 0.68 eV off (root mean square), where 0.5 was allowed and predicting no change gives 0.70. A change of insulator was 0.69 eV off for electrons, against 0.64, and 0.87 for holes, against 0.92. Without silica, both were about twice as far off as predicting no change. Against internal photoemission, the conduction edges of insulators other than silica lay 0.5 eV too low on silicon, on average, and 0.5 eV too high on germanium. Barriers for holes were 0.7 eV too high on average, and Al₂O₃'s and HfO₂'s on silicon 0.9 to 2.3 eV too high. Nine of the alloy channels weren't compared, SiGe among them. The channel's gap, which the barrier for electrons subtracts, is unchecked, as are the density, the permittivity and the bonds.", "properties": {}}, "caveats": ["By our own rule, a cell is partly crystallised if its cations' strongest Bragg peak is over half a perfect crystal's. Glassy ones have 0.15 to 0.4 of it, and some lie between.", "The hybrid's gaps of these glasses can miss those of real films by about 2 eV either way. Silica's is 9.9 eV against a measured 8.9 (Afanas'ev and Stesmans, 2000)."], "quench_ps": 13.8, "partly_crystallised": false, "density_g_cm3": 4.023, "optical_permittivity_zz": 2.971, "gap_ev": {"r2scan": 4.426, "hse06": 5.492, "dielectric_dependent_pbe0": 7.103, "dielectric_dependent_pbe0_with_vibrations": 6.884}, "cations": {"Al": {"anions_around": 4.5, "median_bond_angstrom": 1.804}, "Hf": {"anions_around": 6.6, "median_bond_angstrom": 2.113}}, "largest_force_left_ev_angstrom": 0.032, "structure_from_learned_potential": {"lattice_angstrom": [[10.989, 0.0, 0.0], [0.0, 10.989, 0.0], [0.0, 0.0, 10.989]], "sites_fractional": [["O", 0.6019, 0.8558, 0.2652], ["O", 0.9657, 0.2408, 0.1224], ["O", 0.312, 0.994, 0.6605], ["O", 0.2027, 0.5906, 0.2011], ["O", 0.6717, 0.5136, 0.6376], ["Al", 0.4358, 0.8872, 0.9042], ["Al", 0.6993, 0.4143, 0.5089], ["O", 0.8087, 0.2705, 0.2772], ["O", 0.3077, 0.9505, 0.9797], ["O", 0.1298, 0.8639, 0.8333], ["O", 0.1094, 0.151, 0.6789], ["O", 0.5073, 0.017, 0.1334], ["Al", 0.495, 0.7297, 0.7048], ["O", 0.3763, 0.7958, 0.2159], ["Al", 0.7951, 0.259, 0.1051], ["O", 0.453, 0.1729, 0.6357], ["Al", 0.5586, 0.5088, 0.2598], ["O", 0.4061, 0.427, 0.2484], ["O", 0.1693, 0.098, 0.0731], ["Al", 0.644, 0.7419, 0.3729], ["Al", 0.3296, 0.5086, 0.1267], ["Hf", 0.9682, 0.4676, 0.9169], ["Al", 0.6294, 0.9677, 0.4914], ["Al", 0.814, 0.6095, 0.1824], ["Al", 0.2377, 0.7373, 0.2703], ["O", 0.2647, 0.6951, 0.421], ["O", 0.9683, 0.6752, 0.2497], ["O", 0.3126, 0.0253, 0.2459], ["Al", 0.3336, 0.0697, 0.0915], ["O", 0.4604, 0.7411, 0.557], ["Hf", 0.9345, 0.0811, 0.7414], ["O", 0.7351, 0.9116, 0.9414], ["O", 0.3817, 0.4732, 0.4962], ["Al", 0.0751, 0.1282, 0.5222], ["O", 0.7611, 0.1082, 0.8271], ["Al", 0.3582, 0.0906, 0.5094], ["Hf", 0.7272, 0.7279, 0.9146], ["O", 0.0524, 0.8362, 0.0405], ["O", 0.6383, 0.3102, 0.7526], ["O", 0.3235, 0.6595, 0.0081], ["Al", 0.8315, 0.5539, 0.641], ["Al", 0.6923, 0.2013, 0.3618], ["Al", 0.585, 0.4689, 0.7809], ["Al", 0.0508, 0.5356, 0.2154], ["O", 0.2971, 0.1942, 0.8405], ["Al", 0.889, 0.985, 0.3708], ["O", 0.1128, 0.5981, 0.8883], ["O", 0.8566, 0.4573, 0.5088], ["O", 0.6479, 0.0332, 0.6362], ["O", 0.3619, 0.7917, 0.7885], ["Al", 0.9338, 0.8531, 0.5935], ["O", 0.625, 0.7989, 0.7686], ["Al", 0.2726, 0.4541, 0.6088], ["Al", 0.1382, 0.9637, 0.9673], ["Al", 0.4098, 0.6294, 0.4633], ["O", 0.5943, 0.4189, 0.3896], ["O", 0.131, 0.8582, 0.266], ["O", 0.8934, 0.4826, 0.7632], ["O", 0.2889, 0.4014, 0.7619], ["O", 0.8818, 0.6937, 0.5896], ["Al", 0.0442, 0.7446, 0.9045], ["Al", 0.1542, 0.6762, 0.5387], ["O", 0.4101, 0.2082, 0.0572], ["Al", 0.9096, 0.6785, 0.4226], ["O", 0.9345, 0.8389, 0.4267], ["O", 0.1303, 0.3838, 0.5989], ["O", 0.2011, 0.0476, 0.4597], ["O", 0.2375, 0.6069, 0.6566], ["O", 0.9544, 0.022, 0.5511], ["O", 0.1091, 0.8137, 0.6066], ["Al", 0.691, 0.9628, 0.7844], ["O", 0.3431, 0.2333, 0.44], ["O", 0.4934, 0.5661, 0.1108], ["O", 0.7392, 0.0492, 0.3937], ["Al", 0.1676, 0.2825, 0.7523], ["Al", 0.0583, 0.1936, 0.003], ["O", 0.4678, 0.5814, 0.7611], ["O", 0.5482, 0.2126, 0.2923], ["Al", 0.7795, 0.2673, 0.8179], ["O", 0.8631, 0.9203, 0.2153], ["O", 0.0159, 0.0788, 0.3097], ["O", 0.4947, 0.4061, 0.9109], ["O", 0.0466, 0.5863, 0.4612], ["O", 0.5082, 0.0122, 0.8373], ["Al", 0.6108, 0.1899, 0.6453], ["Al", 0.4428, 0.3325, 0.3758], ["O", 0.6362, 0.3094, 0.0765], ["Al", 0.6063, 0.4595, 0.0268], ["Al", 0.9901, 0.8269, 0.1888], ["Al", 0.5578, 0.1788, 0.1317], ["Al", 0.4555, 0.9408, 0.2732], ["O", 0.0007, 0.251, 0.4526], ["O", 0.6803, 0.2542, 0.5163], ["O", 0.8337, 0.3309, 0.9547], ["Al", 0.1663, 0.0128, 0.3078], ["Al", 0.2307, 0.8649, 0.7069], ["O", 0.6725, 0.5463, 0.9036], ["O", 0.7705, 0.6448, 0.3428], ["Al", 0.4446, 0.7191, 0.0925], ["O", 0.6942, 0.5053, 0.1656], ["O", 0.8893, 0.2482, 0.7065], ["O", 0.853, 0.9115, 0.7237], ["O", 0.5359, 0.8044, 0.0003], ["O", 0.6876, 0.825, 0.4956], ["Al", 0.0166, 0.4122, 0.4786], ["Hf", 0.2962, 0.571, 0.8509], ["O", 0.2777, 0.4279, 0.0003], ["O", 0.5215, 0.6394, 0.3474], ["O", 0.0338, 0.4073, 0.3054], ["Al", 0.3685, 0.3088, 0.9361], ["O", 0.9396, 0.522, 0.0954], ["O", 0.7605, 0.7346, 0.0965], ["Al", 0.9715, 0.2493, 0.2896], ["Al", 0.3923, 0.0927, 0.7589], ["Hf", 0.6982, 0.9293, 0.1187], ["O", 0.0809, 0.3162, 0.8929], ["O", 0.021, 0.0686, 0.9074], ["O", 0.4761, 0.9943, 0.4319], ["O", 0.8978, 0.6914, 0.8828], ["O", 0.7184, 0.111, 0.1176]]}, "structure_after_r2scan": {"lattice_angstrom": [[10.743, 0.116, -0.024], [0.116, 11.052, 0.072], [-0.024, 0.072, 11.104]], "sites_fractional": [["O", 0.6029, 0.8534, 0.2624], ["O", 0.9666, 0.246, 0.1254], ["O", 0.3149, 0.9996, 0.6563], ["O", 0.2076, 0.5895, 0.1994], ["O", 0.6689, 0.5217, 0.6347], ["Al", 0.4333, 0.8802, 0.9013], ["Al", 0.7003, 0.4076, 0.5214], ["O", 0.8076, 0.2678, 0.2801], ["O", 0.3076, 0.9508, 0.9776], ["O", 0.1256, 0.8736, 0.8276], ["O", 0.1128, 0.1463, 0.6786], ["O", 0.5074, 0.0193, 0.1339], ["Al", 0.4947, 0.7308, 0.6987], ["O", 0.3753, 0.7941, 0.2146], ["Al", 0.7923, 0.2622, 0.1099], ["O", 0.4633, 0.1757, 0.6434], ["Al", 0.5619, 0.4999, 0.264], ["O", 0.408, 0.4176, 0.2588], ["O", 0.1664, 0.0999, 0.065], ["Al", 0.6418, 0.7379, 0.3705], ["Al", 0.3288, 0.4908, 0.14], ["Hf", 0.9664, 0.4769, 0.9185], ["Al", 0.6287, 0.9614, 0.4851], ["Al", 0.8148, 0.6146, 0.1828], ["Al", 0.2383, 0.7342, 0.2723], ["O", 0.2645, 0.688, 0.4205], ["O", 0.9731, 0.6778, 0.2476], ["O", 0.3092, 0.0264, 0.2399], ["Al", 0.3327, 0.0706, 0.0859], ["O", 0.4623, 0.7368, 0.5514], ["Hf", 0.9359, 0.0799, 0.738], ["O", 0.7339, 0.9177, 0.936], ["O", 0.3875, 0.4669, 0.5028], ["Al", 0.0787, 0.125, 0.523], ["O", 0.7396, 0.12, 0.7931], ["Al", 0.3604, 0.086, 0.5123], ["Hf", 0.7261, 0.7318, 0.9168], ["O", 0.0536, 0.8378, 0.035], ["O", 0.642, 0.3239, 0.7483], ["O", 0.3238, 0.6821, 0.987], ["Al", 0.8316, 0.5569, 0.6404], ["Al", 0.6927, 0.2034, 0.3711], ["Al", 0.5875, 0.4752, 0.7815], ["Al", 0.0528, 0.5356, 0.2168], ["O", 0.2951, 0.1906, 0.8415], ["Al", 0.8875, 0.9834, 0.3609], ["O", 0.1132, 0.5997, 0.8838], ["O", 0.8592, 0.4531, 0.5173], ["O", 0.6402, 0.0183, 0.6281], ["O", 0.3628, 0.7991, 0.7775], ["Al", 0.9327, 0.8548, 0.5924], ["O", 0.6247, 0.795, 0.7684], ["Al", 0.2776, 0.4483, 0.6165], ["Al", 0.1357, 0.9681, 0.9641], ["Al", 0.4127, 0.6218, 0.4656], ["O", 0.6021, 0.4083, 0.3938], ["O", 0.1297, 0.857, 0.2639], ["O", 0.8816, 0.4838, 0.7689], ["O", 0.29, 0.3961, 0.7697], ["O", 0.8867, 0.6941, 0.5895], ["Al", 0.0476, 0.749, 0.9001], ["Al", 0.1554, 0.673, 0.5409], ["O", 0.4079, 0.2107, 0.0545], ["Al", 0.9116, 0.6829, 0.4227], ["O", 0.9349, 0.8418, 0.4268], ["O", 0.1318, 0.3807, 0.6039], ["O", 0.2028, 0.0412, 0.4572], ["O", 0.2382, 0.6001, 0.6577], ["O", 0.9568, 0.0221, 0.5554], ["O", 0.1121, 0.8126, 0.6049], ["Al", 0.6842, 0.9585, 0.7775], ["O", 0.3399, 0.2313, 0.451], ["O", 0.4793, 0.5617, 0.1141], ["O", 0.7381, 0.0477, 0.3924], ["Al", 0.1606, 0.2812, 0.7518], ["Al", 0.0514, 0.1981, 0.0008], ["O", 0.4671, 0.5854, 0.7586], ["O", 0.5456, 0.2076, 0.2995], ["Al", 0.7834, 0.2784, 0.8169], ["O", 0.8639, 0.9233, 0.21], ["O", 0.0137, 0.0797, 0.3084], ["O", 0.4916, 0.4125, 0.911], ["O", 0.048, 0.5844, 0.4607], ["O", 0.5087, 0.0047, 0.8364], ["Al", 0.6272, 0.1786, 0.661], ["Al", 0.4442, 0.326, 0.3872], ["O", 0.6284, 0.3195, 0.0934], ["Al", 0.6021, 0.4645, 0.0282], ["Al", 0.9902, 0.826, 0.1804], ["Al", 0.5544, 0.1828, 0.138], ["Al", 0.4535, 0.9392, 0.2703], ["O", 0.0068, 0.2504, 0.4524], ["O", 0.6903, 0.2468, 0.5271], ["O", 0.8278, 0.331, 0.9588], ["Al", 0.1652, 0.0089, 0.3078], ["Al", 0.2298, 0.8727, 0.702], ["O", 0.6703, 0.5526, 0.9083], ["O", 0.7747, 0.6433, 0.3415], ["Al", 0.4379, 0.7173, 0.09], ["O", 0.6919, 0.5156, 0.164], ["O", 0.9047, 0.2527, 0.7194], ["O", 0.8523, 0.9107, 0.7243], ["O", 0.5385, 0.803, 0.0044], ["O", 0.6897, 0.8188, 0.4899], ["Al", 0.0202, 0.4104, 0.4795], ["Hf", 0.3005, 0.5689, 0.8545], ["O", 0.2761, 0.4312, 0.0058], ["O", 0.5228, 0.6308, 0.3477], ["O", 0.037, 0.4075, 0.3067], ["Al", 0.3636, 0.3114, 0.9299], ["O", 0.9404, 0.524, 0.0973], ["O", 0.7681, 0.7419, 0.0953], ["Al", 0.9741, 0.2501, 0.2911], ["Al", 0.3946, 0.0938, 0.7582], ["Hf", 0.6945, 0.9332, 0.1127], ["O", 0.0789, 0.3209, 0.8941], ["O", 0.0098, 0.0736, 0.9083], ["O", 0.4724, 0.9889, 0.4276], ["O", 0.9002, 0.6891, 0.886], ["O", 0.7166, 0.1156, 0.1105]]}, "run_times": ["r²SCAN and HSE06 on the channel's crystal in our DFT code (8 atoms): 279 s on 16 vCPUs (AMD EPYC).", "melt and quench of the insulator on the channel with PET-MAD, 10 runs (263 atoms): 598 to 1,430 s each on 16 vCPUs (AMD EPYC, Intel Xeon).", "r²SCAN relaxation of the stack in our DFT code, 10 runs (263 atoms): 203 to 567 s each on 16 vCPUs (AMD EPYC, Intel Xeon).", "melt, quench and vibrations of the glass with PET-MAD, on its energy's gradient, 6 runs (120 atoms): 5,559 to 5,728 s each on 4 vCPUs (AMD EPYC).", "r²SCAN relaxation of the glass in our DFT code, 6 runs (120 atoms): 136 to 316 s each on 16 vCPUs (AMD EPYC, Intel Xeon).", "levels of the glass in our DFT code, once with HSE06 and twice with dielectric-dependent PBE0, 6 runs (120 atoms): 265 to 451 s each on 16 vCPUs (AMD EPYC, Intel Xeon)."]}